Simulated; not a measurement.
{"formula": "RbNpSbO6", "space_group": "Imma", "property": "relaxed structure and formation energy", "method": {"name": "r²SCAN+U (U = 1 eV on Np)", "program": "dft", "known_error": "On 18 oxides and halides of Np and Pu in our tests, each left out of the fit of its elements' energies, it missed measured formation enthalpies by 0.04 eV per atom on average, but, partly against estimated enthalpies, it put some halides 0.05 to 0.27 too low."}, "notes": ["A learned potential took the relaxation's first steps, and DFT finished it. No distortion of lower symmetry was looked for, except any that an order of spins or orbitals brings, so the crystal may be unstable against one.", "The values with spin–orbit coupling rest on a further run, with no atom moved and the spins started along c. All the others leave it out.", "The hull is built from a list of measured and predicted phases of these elements, in the same method. Most of those were relaxed by a learned potential and then loosely by DFT, which in a few left the potential's cell as it was.", "The energies of the metals with a U, and of O₂, F₂ and Cl₂, each have a shift that is fitted to measured formation enthalpies.", "A label such as O1 counts that element's sites, in the structure's order.", "The formation energy is relative to bcc Rb, Np's fitted energy, rhombohedral Sb and O₂'s fitted energy.", "Our list of phases has no other structure of this formula, so none was compared.", "The moments on neptunium are the spins alone, without the orbital moment, which opposes the spin and is usually as large or larger. The real moments on neptunium, and their order, may be quite different, or they may vanish.", "Neptunium has no stable isotope, so this crystal is radioactive.", "The formation energy isn't corrected for spin–orbit coupling.", "In our tests on NpO₂ and PuO₂, the gap in r²SCAN+U was 0.9 to 1.4 eV too narrow (against the measured gaps in McCleskey et al., J. Appl. Phys. 113, 013515, 2013).", "With spin–orbit coupling a gap in r²SCAN+U is usually too narrow, so it needn't be nearer the real one than the gap without.", "r²SCAN+U can choose the wrong magnetic order, or give one to a crystal that really has none."], "caution": "Some of these results are doubtful; see the notes after them.", "structure": {"cell": {"a": 7.287, "b": 7.807, "c": 10.688}, "sites": [["Rb", "4e", 0, 0.25, 0.6001], ["Np", "4a", 0, 0, 0], ["Sb", "4c", 0.25, 0.25, 0.25], ["O", "4e", 0, 0.25, 0.3165], ["O", "4e", 0, 0.25, 0.9297], ["O", "16j", 0.1982, 0.0678, 0.1248]], "relaxed_in": "r²SCAN+U (U = 1 eV on Np)", "before_relaxation": {"source": "a calculated one from the Alexandria database", "space_group": "Imma", "cell": {"a": 7.371, "b": 7.877, "c": 10.825}, "sites": [["Rb", "4e", 0, 0.25, 0.6033], ["Np", "4a", 0, 0, 0], ["Sb", "4c", 0.25, 0.25, 0.25], ["O", "4e", 0, 0.25, 0.3194], ["O", "4e", 0, 0.25, 0.9322], ["O", "16j", 0.1962, 0.067, 0.125]]}}, "values": {"formation_energy_eV_per_atom": -2.331, "energy_above_hull_meV_per_atom": 0, "band_gap_eV": 1.91, "gap_is_direct": true, "least_direct_gap_eV": 1.91, "density_g_per_cm3": 5.9, "volume_Å3_per_atom": 16.89, "magnetic_order": "antiferromagnetic", "kind_of_order_is_decided_in_this_method": true, "net_moment_μB_per_formula_unit": 0.0, "band_gap_with_spin_orbit_eV": 1.77, "dimensions_of_bonding": 3, "is_polar": false, "nearest_neighbours_Å": {"Sb–O": 1.96, "Np–O": 2.04, "Rb–O": 3.03}, "neighbours": {"Rb": "12 O at 3.03 to 3.66 Å [6 more O at 4.00 to 4.11 Å]", "Np": "6 O (4 at 2.04 and 2 at 2.09 Å) [NpO₆ octahedron]", "Sb": "6 O (2 at 1.96 and 4 at 1.99 Å) [SbO₆ octahedron, angles 86 to 94°]", "O1": "2 Sb at 1.96 Å (137° apart) and 1 Rb at 3.03 Å", "O2": "2 Np at 2.09 Å (138° apart) and 3 Rb (1 at 3.52 and 2 at 3.66 Å)", "O3": "1 Sb at 1.99 Å, 1 Np at 2.04 Å and 2 Rb at 3.33 and 3.56 Å"}, "shortest_distances_of_other_pairs_Å": {"Sb–Sb": 3.64, "Np–Sb": 3.78, "Np–Np": 3.9}, "lowest_mixture_of_other_formulas": [{"formula": "Rb2Sb4O11", "space_group": "C2/m", "share_of_atoms": 0.472, "formation_energy_eV_per_atom": -1.777, "structure_is_from": "the Materials Project"}, {"formula": "Rb2Np2O7", "space_group": "Imma", "share_of_atoms": 0.306, "formation_energy_eV_per_atom": -2.801, "structure_is_by_analogy": true}, {"formula": "NpO3", "space_group": "I4/mcm", "share_of_atoms": 0.222, "formation_energy_eV_per_atom": -2.846, "structure_is_by_analogy": true}], "energy_above_that_mixture_meV_per_atom": -4}, "notes_on_the_results": {"notes": ["Through its 6 O, Np shares corners with 2 Np (Np–O–Np 138°) and 4 Sb. Through its 6 O, Sb shares corners with 4 Np and 2 Sb (Sb–O–Sb 137°). That count leaves out Rb.", "The relaxed crystal is itself among the listed phases, one from Alexandria.", "Occupations of the f shells' natural orbitals, out of 1 for each spin, with U = 1 eV on Np: Np, majority 1.00, 0.38, 0.36, 0.31, 0.15, 0.14, 0.13 and minority 0.28, 0.26, 0.21, 0.14, 0.13, 0.12, 0.00. These 5f orbitals are found without spin–orbit coupling, which would mix them, so the real states are combinations of them.", "The electrons with a U may settle in several states, and this is the lowest that a search found in this cell.", "The band gap is direct, at the zone-boundary point k = (0, 0, 1). Here k is in the reciprocal axes of the conventional cell."]}, "run_times": {"relaxation_and_ground_state": ["The learned potential PET-OMat, first guess at the structure, which DFT may not use (18 atoms): 9 s on 4 vCPUs (AMD EPYC).", "r²SCAN+U single point, 11 runs: from 28 s (18 atoms, 16 k-points, spin-polarised, light settings) to 99 s (36 atoms, 16 k-points, spin-polarised, light settings) on 4 vCPUs (Intel Xeon), summing to 9.0 min.", "r²SCAN+U single point, 7 runs (spin-polarised): from 30 s (36 atoms, 16 k-points, light settings) to 52 s (18 atoms, 45 k-points) on 16 vCPUs (Intel Xeon), summing to 4.7 min.", "r²SCAN+U search for the lowest filling of the orbitals, 2 runs (18 atoms, 2×2×2 k-mesh, spin-polarised, light settings): 28 s to 4.5 min each on 4 vCPUs (Intel Xeon).", "r²SCAN+U relaxation (18 atoms, 45 k-points, spin-polarised, 6 steps): 91 s on 16 vCPUs (Intel Xeon).", "r²SCAN+U single point with band energies, 3 runs (18 atoms, spin-polarised): from 16 s (3×3×3 k-mesh, bands at 10 k-points) to 77 s (5×5×5 k-mesh, bands at 5 k-points) on 16 vCPUs, summing to 2.0 min.", "r²SCAN+U+SOC single point with band energies, 2 runs (18 atoms, 3×3×3 k-mesh): 1.8 min (bands at 10 k-points) and 6.9 min (with a search for the band edges over many further k-points) on 16 vCPUs (Intel Xeon).", "Together these used 5.5 vCPU-hours."]}}